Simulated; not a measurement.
{"formula": "C14H14Sn", "space_group": "P-1", "property": "electric field gradients and quadrupole couplings", "method": {"name": "r²SCAN+rVV10", "program": "dft", "known_error": "In our tests on 74 crystals, 83 quadrupole couplings of various elements lay typically 10% from the measured ones, and within 25% four times in five, though small ones can be far off."}, "notes": ["The gradients are for atoms at rest. Vzz is the tensor's principal value of largest size. A coupling is the size of eQVzz/h, for the isotope's tabulated quadrupole moment Q (Stone, IAEA, INDC(NDS)-0833, 2021). A site's number counts its element's sites in the structure's order.", "Spin–orbit coupling is left out, which can move the gradients at and beside Sn. In our tests it moved some heavy elements' by next to nothing, and Bi's in Bi₂Se₃ by over half.", "Our tests had no ²H. Where water or a CH₃, NH₃ or NH₄ group turns, a measured coupling is an average, and can be far smaller.", "The remaining notes are on the crystal's structure and ground state.", "In a crystal of molecules, the gap in r²SCAN+rVV10 was typically 35 to 45% narrower than by G₀W₀ in our tests."], "structure": {"cell": {"a": 7.296, "b": 7.887, "c": 10.47, "alpha": 107.7, "beta": 109.09, "gamma": 90.03}, "sites": [["Sn", "2i", 0.1612, 0.1985, 0.0463], ["C", "2i", 0.0084, 0.315, 0.6344], ["C", "2i", 0.0444, 0.8834, 0.7512], ["C", "2i", 0.0654, 0.8249, 0.6151], ["C", "2i", 0.0796, 0.2833, 0.5102], ["C", "2i", 0.1098, 0.707, 0.0518], ["C", "2i", 0.1329, 0.1814, 0.2411], ["C", "2i", 0.2015, 0.0025, 0.8643], ["C", "2i", 0.1994, 0.7898, 0.4311], ["C", "2i", 0.2314, 0.8721, 0.5878], ["C", "2i", 0.2524, 0.3378, 0.5015], ["C", "2i", 0.2743, 0.2877, 0.366], ["C", "2i", 0.3657, 0.0451, 0.8357], ["C", "2i", 0.3847, 0.9807, 0.6994], ["C", "2i", 0.4139, 0.3906, 0.1216], ["H", "2i", -0.0048, 0.5418, 0.3158], ["H", "2i", 0.1059, 0.2659, 0.7165], ["H", "2i", 0.0889, 0.6266, 0.115], ["H", "2i", 0.166, 0.6274, 0.9705], ["H", "2i", 0.2153, 0.8228, 0.1218], ["H", "2i", 0.2091, 0.8933, 0.3831], ["H", "2i", 0.3108, 0.7015, 0.4138], ["H", "2i", 0.3693, 0.4202, 0.595], ["H", "2i", 0.3974, 0.5137, 0.1979], ["H", "2i", 0.4098, 0.3371, 0.3609], ["H", "2i", 0.4281, 0.4223, 0.0309], ["H", "2i", 0.4857, 0.1365, 0.9207], ["H", "2i", 0.455, 0.6656, 0.8291], ["H", "2i", 0.516, 0.0217, 0.6844]], "relaxed_in": "r²SCAN+rVV10", "starting_structure": "a measured one from the Crystallography Open Database"}, "values": {"sites": {"Sn": {"Vzz_1e21_V_per_m2": 7.9, "asymmetry": 0.51}, "C1": {"Vzz_1e21_V_per_m2": 0.93, "asymmetry": 0.65}, "C2": {"Vzz_1e21_V_per_m2": 2.85, "asymmetry": 0.12}, "C3": {"Vzz_1e21_V_per_m2": 2.95, "asymmetry": 0.05}, "C4": {"Vzz_1e21_V_per_m2": 3.32, "asymmetry": 0.4}, "C5": {"Vzz_1e21_V_per_m2": 0.087, "asymmetry": 0.75}, "C6": {"Vzz_1e21_V_per_m2": 2.38, "asymmetry": 0.32}, "C7": {"Vzz_1e21_V_per_m2": 2.44, "asymmetry": 0.3}, "C8": {"Vzz_1e21_V_per_m2": 0.85, "asymmetry": 0.6}, "C9": {"Vzz_1e21_V_per_m2": 3.23, "asymmetry": 0.42}, "C10": {"Vzz_1e21_V_per_m2": 2.29, "asymmetry": 0.26}, "C11": {"Vzz_1e21_V_per_m2": 3.01, "asymmetry": 0.13}, "C12": {"Vzz_1e21_V_per_m2": 3.08, "asymmetry": 0.12}, "C13": {"Vzz_1e21_V_per_m2": 2.39, "asymmetry": 0.21}, "C14": {"Vzz_1e21_V_per_m2": -0.079, "asymmetry": 0.51}, "H1": {"Vzz_1e21_V_per_m2": 2.73, "asymmetry": 0.02, "Vzz_axis": "towards a neighbouring C", "isotope": "2H", "quadrupole_coupling_size_MHz": 0.189, "highest_NQR_line_MHz": 0.143}, "H2": {"Vzz_1e21_V_per_m2": 2.73, "asymmetry": 0.02, "Vzz_axis": "towards a neighbouring C", "isotope": "2H", "quadrupole_coupling_size_MHz": 0.189, "highest_NQR_line_MHz": 0.143}, "H3": {"Vzz_1e21_V_per_m2": 2.94, "asymmetry": 0.03, "Vzz_axis": "towards a neighbouring C", "isotope": "2H", "quadrupole_coupling_size_MHz": 0.203, "highest_NQR_line_MHz": 0.154}, "H4": {"Vzz_1e21_V_per_m2": 2.9, "asymmetry": 0.03, "Vzz_axis": "towards a neighbouring C", "isotope": "2H", "quadrupole_coupling_size_MHz": 0.201, "highest_NQR_line_MHz": 0.152}, "H5": {"Vzz_1e21_V_per_m2": 2.91, "asymmetry": 0.03, "Vzz_axis": "towards a neighbouring C", "isotope": "2H", "quadrupole_coupling_size_MHz": 0.201, "highest_NQR_line_MHz": 0.153}, "H6": {"Vzz_1e21_V_per_m2": 2.74, "asymmetry": 0.02, "Vzz_axis": "towards a neighbouring C", "isotope": "2H", "quadrupole_coupling_size_MHz": 0.189, "highest_NQR_line_MHz": 0.143}, "H7": {"Vzz_1e21_V_per_m2": 2.77, "asymmetry": 0.02, "Vzz_axis": "towards a neighbouring C", "isotope": "2H", "quadrupole_coupling_size_MHz": 0.192, "highest_NQR_line_MHz": 0.145}, "H8": {"Vzz_1e21_V_per_m2": 2.92, "asymmetry": 0.07, "Vzz_axis": "towards a neighbouring C", "isotope": "2H", "quadrupole_coupling_size_MHz": 0.202, "highest_NQR_line_MHz": 0.155}, "H9": {"Vzz_1e21_V_per_m2": 2.92, "asymmetry": 0.04, "Vzz_axis": "towards a neighbouring C", "isotope": "2H", "quadrupole_coupling_size_MHz": 0.202, "highest_NQR_line_MHz": 0.153}, "H10": {"Vzz_1e21_V_per_m2": 2.86, "asymmetry": 0.07, "Vzz_axis": "towards a neighbouring C", "isotope": "2H", "quadrupole_coupling_size_MHz": 0.197, "highest_NQR_line_MHz": 0.152}, "H11": {"Vzz_1e21_V_per_m2": 2.93, "asymmetry": 0.03, "Vzz_axis": "towards a neighbouring C", "isotope": "2H", "quadrupole_coupling_size_MHz": 0.202, "highest_NQR_line_MHz": 0.153}, "H12": {"Vzz_1e21_V_per_m2": 2.83, "asymmetry": 0.08, "Vzz_axis": "towards a neighbouring C", "isotope": "2H", "quadrupole_coupling_size_MHz": 0.196, "highest_NQR_line_MHz": 0.151}, "H13": {"Vzz_1e21_V_per_m2": 2.84, "asymmetry": 0.04, "Vzz_axis": "towards a neighbouring C", "isotope": "2H", "quadrupole_coupling_size_MHz": 0.196, "highest_NQR_line_MHz": 0.149}, "H14": {"Vzz_1e21_V_per_m2": 2.9, "asymmetry": 0.07, "Vzz_axis": "towards a neighbouring C", "isotope": "2H", "quadrupole_coupling_size_MHz": 0.2, "highest_NQR_line_MHz": 0.154}}}, "ground_state": {"method": "r²SCAN+rVV10", "program": "dft", "energy_above_hull_meV_per_atom": 177, "magnetic_order": "none"}, "notes_on_the_results": {"notes": ["The remaining notes are on the crystal's structure and ground state.", "Its volume ends 6% smaller than in the measured structure from which it began. The calculation leaves out thermal and zero-point expansion."]}, "run_times": {"this_property": ["r²SCAN+rVV10 single point with electric field gradients (58 atoms, 84 k-points): 21 s on 16 vCPUs (AMD EPYC)."]}}